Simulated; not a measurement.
{"formula": "Ag2PtBr6", "space_group": "R-3", "property": "orbital make-up of the electronic states", "method": {"name": "r²SCAN+rVV10, with Löwdin's projections of the states", "program": "our DFT code", "known_error": "In our tests on 61 crystals, our DFT code and VASP agreed within 0.05 eV on a centre and 1 point on a share nine times in ten, but another choice of orbitals often changes a share by 10 to 60% of itself, and typically moves a centre by 0.1 eV, or by 0.3 for an early metal's d and 0.7 for a metal's p."}, "notes": ["Our DFT code projects the states on free atoms' orbitals, made orthogonal by Löwdin's method, and our own script averages over energy, so counts and shares are approximate.", "A shell's centre is the mean energy of the middle 80% of its filled states, over all its element's atoms, and its marks are the means around their 10% and 90% points. Its count includes its share of the bonds, so a formally empty shell has one too.", "Energies are from the valence-band top, and states are counted down to −12 eV, or −17 for Br 4p. A shell may have gaps between its marks, so its centre is a mean and needn't be a level. Weight in a distant band can pull a mark far out, and the centre too.", "The shares of the highest filled and the lowest empty state are means over any states that are degenerate with them. Those within 0.3 eV can differ, since a flatter band nearby can outweigh that state.", "The rest of the states lies in shells that aren't named, such as most elements' outer s, or in no orbital, as between the atoms. Most metals' empty p shells aren't projected on, so their neighbours' counts and shares take in part of that weight.", "These states are calculated without spin–orbit coupling, which would split Br 4p and Pt 5d.", "The remaining notes are on the crystal's structure and ground state.", "r²SCAN+rVV10 puts Cu's and Ag's filled d levels too high, so such a compound's gap is typically 1 to 2 eV too narrow, and can close."], "structure": {"cell": {"a": 6.852, "c": 17.29}, "sites": [["Ag", "6c", 0, 0, 0.301], ["Pt", "3a", 0, 0, 0], ["Br", "18f", 0.0348, 0.3115, 0.0834]], "relaxed_in": "r²SCAN+rVV10", "starting_structure": "a calculated one, made by putting other elements into a structure from the Materials Project or the Crystallography Open Database and relaxing it with the learned potential PET-OMat"}, "values": {"filled_shells": {"Ag 4d": {"electrons_per_atom": 9.9, "centre_eV": -1.98, "lower_mark_eV": -3.2, "upper_mark_eV": -0.5}, "Pt 5d": {"electrons_per_atom": 8.3, "centre_eV": -3.93, "lower_mark_eV": -5.3, "upper_mark_eV": -1.4}, "Br 4p": {"electrons_per_atom": 5.3, "centre_eV": -2.52, "lower_mark_eV": -5.0, "upper_mark_eV": -0.4}}, "shares_within_0.3_eV_of_the_valence_band_top_percent": {"Br 4p": 64, "Ag 4d": 33, "Pt 5d": 3, "the rest": 1}, "shares_within_0.3_eV_of_the_conduction_band_bottom_percent": {"Br 4p": 59, "Pt 5d": 35, "Ag 4d": 1, "the rest": 5}, "shares_of_the_highest_filled_state_percent": {"Br 4p": 67, "Ag 4d": 29, "Pt 5d": 3}, "shares_of_the_lowest_empty_state_percent": {"Br 4p": 56, "Pt 5d": 36, "Ag 4d": 1, "the rest": 6}}, "ground_state": {"method": "r²SCAN+rVV10", "program": "our DFT code", "energy_above_hull_meV_per_atom": 0, "magnetic_order": "none"}, "run_times": {"this_property": ["Our DFT code, r²SCAN+rVV10 single point with density of states (9 atoms, 5×5×5 k-mesh, 10×10×10 k-mesh for the density of states): 26 s on 16 vCPUs (Intel Xeon)."]}}